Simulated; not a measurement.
{"formula": "PbClF", "space_group": "P4/nmm", "property": "Seebeck coefficient against doping and temperature", "of": {"carriers": "holes"}, "method": {"name": "Boltzmann equation at a constant relaxation time, on HSE06's bands with spin–orbit coupling, as our own script fitted them to its levels and r²SCAN's", "program": "The DFT code and BoltzTraP2 26.3.1", "known_error": "In our only tests with gaps over 1 eV in r²SCAN, on three oxides and TiCoSb, whose gaps reach 2.2 eV, it fell short of all 14 measured coefficients, typically by a third."}, "notes": ["BoltzTraP2 interpolated the bands from 311 k-points that symmetry leaves distinct, and misses further points near the edges by about 1 meV.", "Each mass is that of one parabolic band with as many holes and the same conductivity or Seebeck coefficient.", "While one sign of carrier conducts, the coefficient depends on how the relaxation time changes with energy, and not on its length. The second set of values has scattering in proportion to the density of states, which in doped crystals missed measurements by more, nearly always falling short, and sometimes had the wrong sign.", "Doping only moves the Fermi level in the static crystal's bands, which is crude at 10²¹ per cm³. Phonon drag and polarons are left out, and whether the crystal can be so doped or so heated isn't calculated.", "The remaining notes are on the crystal's structure and ground state.", "Without spin–orbit coupling, the gap in r²SCAN of a halide of Tl or Pb is typically about 10% too narrow.", "With spin–orbit coupling a gap in r²SCAN is usually too narrow, so it needn't be nearer the real one than the gap without."], "caution": "Some of these results are doubtful; see the notes after them.", "structure": {"origin_choice": 2, "cell": {"a": 4.108, "c": 7.262}, "sites": [["Pb", "2c", 0.25, 0.25, 0.2043], ["Cl", "2c", 0.25, 0.25, 0.6502], ["F", "2a", 0.75, 0.25, 0]], "relaxed_in": "r²SCAN", "starting_structure": "a measured one from the Crystallography Open Database"}, "values": {"net_doping_per_cm3": [1e+18, 1e+19, 1e+20, 1e+21], "seebeck_coefficient_microvolt_per_K": {"300 K": [682, 484, 287, 105], "600 K": [755, 557, 359, 167], "900 K": [803, 604, 406, 213]}, "seebeck_coefficient_with_scattering_by_density_of_states_microvolt_per_K": {"300 K": [642, 444, 250, 77], "600 K": [716, 518, 320, 127], "900 K": [764, 566, 368, 175]}, "seebeck_coefficient_by_axis_microvolt_per_K": {"a": {"300 K": [681, 483, 286, 104], "600 K": [754, 555, 358, 166], "900 K": [802, 604, 406, 212]}, "c": {"300 K": [715, 517, 328, 170], "600 K": [813, 615, 417, 218], "900 K": [834, 636, 438, 236]}}, "conductivity_over_relaxation_time_1e18_per_ohm_m_s": {"300 K": [0.027, 0.27, 2.7, 24], "600 K": [0.022, 0.22, 2.2, 20], "900 K": [0.018, 0.18, 1.7, 16]}, "conductivity_over_relaxation_time_by_axis_1e18_per_ohm_m_s": {"a": {"300 K": [0.04, 0.4, 4.0, 36], "600 K": [0.033, 0.33, 3.2, 29], "900 K": [0.026, 0.26, 2.5, 23]}, "c": {"300 K": [0.0011, 0.011, 0.11, 1.4], "600 K": [0.0015, 0.015, 0.15, 1.6], "900 K": [0.0014, 0.014, 0.14, 1.4]}}, "fermi_level_below_the_valence_band_top_eV": {"300 K": [-0.14, -0.08, -0.02, 0.07], "600 K": [-0.34, -0.22, -0.1, 0.04], "900 K": [-0.57, -0.39, -0.21, -0.01]}, "conductivity_mass_in_electron_masses": {"300 K": [1.0, 1.0, 1.0, 1.2], "600 K": [1.3, 1.3, 1.3, 1.4], "900 K": [1.6, 1.6, 1.6, 1.8]}, "seebeck_mass_in_electron_masses": {"300 K": [4.3, 4.3, 4.3, 3.8], "600 K": [3.8, 3.8, 3.8, 3.6], "900 K": [3.7, 3.7, 3.6, 3.6]}, "highest_power_factor_over_relaxation_time_1e10_W_per_m_K2_s": {"300 K": 31, "600 K": 56, "900 K": 73}, "doping_at_that_power_factor_per_cm3": {"300 K": 4e+20, "600 K": 9e+20, "900 K": 1e+21}, "seebeck_coefficient_at_that_power_factor_microvolt_per_K": {"300 K": 164, "600 K": 176, "900 K": 213}, "gap_of_these_bands_eV": 4.18}, "ground_state": {"method": "r²SCAN", "program": "dft", "energy_above_hull_meV_per_atom": 0, "magnetic_order": "none"}, "notes_on_the_results": {"notes": ["The bands are r²SCAN's, corrected by a fit to HSE06's own levels at 48 k-points. Near the edges the fit misses a point that is left out of it by about 1 meV, on average.", "The bands have a gap of 4.18 eV, against a gap of 3.55 eV in r²SCAN with spin–orbit coupling.", "Within 0.3 eV of their top, the valence bands have maxima at a point near k = (0.42, 0, 0.48) (4 valleys) and at Z (one valley, 0.06 eV lower). Here k is in the reciprocal axes of the conventional cell. Valleys with a barrier of under 15 meV between them count as one.", "The values without an axis are for grains of all orientations side by side. It can conduct under 5% as well along c as it does at best, so the coefficient there is of little use.", "The highest power factor is sought among the dopings of 10¹⁷ to 10²¹ per cm³ that give the coefficient the carriers' own sign, and leave the Fermi level within 0.5 eV of the gap. At 900 K it is still rising at one of those limits."]}, "run_times": {"this_property": ["r²SCAN+SOC single point with band energies, 6 runs (6 atoms, 72 k-points): from 8 s to 16 s (both of those: bands at 4 k-points) on 4 vCPUs, summing to 72 s.", "r²SCAN+SOC single point with band energies, 2 runs (6 atoms, 72 k-points): 13 s (bands at 147 k-points) and 13 s (bands at 139 k-points) on 16 vCPUs (AMD EPYC).", "Gaussian-process model of a hybrid's correction to the bands, 3 runs: 1 to 2 s each on 4 vCPUs (Intel Xeon), summing to 5 s.", "HSE06+SOC single point with band energies, 2 runs (6 atoms, 75 k-points, light settings): 35 s (bands at 20 k-points) and 44 s (bands at 16 k-points) on 16 vCPUs (AMD EPYC).", "BoltzTraP2, band interpolation and Boltzmann transport (6 atoms, 8 bands, 311 irreducible k-points): 13 s on 4 vCPUs (Intel Xeon).", "BoltzTraP2, band interpolation and search for valleys (6 atoms, 8 bands, 311 irreducible k-points): 9 s on 4 vCPUs (Intel Xeon).", "Together these used 35 vCPU-minutes."]}}